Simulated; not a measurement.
{"formula": "YScSe3", "space_group": "C2/m", "property": "point defect", "of": {"defect": "Mg on Y's site"}, "method": {"name": "HSE06 supercell at one k-point, with the atoms held where r²SCAN+rVV10 left them after a search in PBEsol, and corrected for its size", "program": "VASP 6.6.1, with our DFT code for the band gap and the permittivities, and pydefect 0.10.1 for the correction", "known_error": "Only two deep acceptors' levels were checked, which were 0.06 and 0.13 eV deeper than measured; it binds localised holes less deeply than our study in r²SCAN, by up to 2 eV in the widest gaps."}, "notes": ["Charges from +1 to −1 were calculated, in a supercell of 50 atoms whose images lie 11.0 Å apart. There, at one mean-value k-point, away from Γ, VASP relaxed nine defect structures with PBEsol, and then, with r²SCAN+rVV10, the best at each charge that the defect held. A relaxation stops, often at its first step in the second functional, once it is predicted to gain under 4 meV more in the first or 8 meV in the second, and that gain is counted. One that runs out of steps may have up to 50 meV left. The size correction (after Kumagai and Oba) uses a static permittivity of 18 to 26 by axis.", "Only the nearest neighbours are listed, so longer bonds may be left out.", "A shallow level's depth isn't the hybrid's own, since the model takes its mass and permittivity from the study in r²SCAN."], "caution": "The crystal's structure or ground state is in some doubt; see the notes after the results.", "structure": {"cell": {"a": 6.822, "b": 12.063, "c": 6.68, "beta": 109.79}, "sites": [["Y", "4g", 0, 0.3318, 0], ["Sc", "2a", 0, 0, 0], ["Sc", "2d", 0, 0.5, 0.5], ["Se", "4i", 0.25, 0, 0.743], ["Se", "8j", 0.244, 0.156, 0.2535]], "relaxed_in": "r²SCAN+rVV10", "starting_structure": "a calculated one from the Alexandria database"}, "values": {"host_band_gap_eV": 1.44, "stable_charges": [0, -1], "further_charges_may_be_stable": true, "transition_levels": [{"charges": "0/-1", "above_valence_band_eV": 0.01, "below_conduction_band_eV": 1.43, "kind": "shallow acceptor"}]}, "ground_state": {"method": "r²SCAN+rVV10", "program": "our DFT code", "energy_above_hull_meV_per_atom": 25, "magnetic_order": "none"}, "notes_on_the_results": {"notes": ["VASP then ran HSE06 on two of the defect's structures and on the perfect cell, with the atoms held. Those are the states that were stable in r²SCAN or might become so, and the hybrid hasn't tested any other charge. The valence-band top is the perfect cell's highest level, moved by r²SCAN's step from its k-point to the true top, and the gap of 1.4 eV is HSE06's by our DFT code.", "As the Fermi level rises through the gap, the defect's charge goes from 0 to −1. (0/−1) is shallow: no deeper state of its hole was found, and a hydrogen-like model with a calculated band mass of 0.42 free-electron masses binds it by roughly 0.013 eV. No positive state was found to be stable in the gap (but no starting structure put a second hole into the first one's distortion).", "Counting from the valence-band top, the study from r²SCAN+rVV10's energies, in the same gap, has (0/−1) at 0.02 eV. That study's energy at a charge of 0 isn't plain r²SCAN's, whose self-interaction tends to spread a carrier. The trapped hole's energy is taken from its orbital, as calculated in the same structure without that carrier.", "At a charge of −1, it has 6 Se at 2.68 to 2.94 Å, where Y had 6 Se at 2.82 to 2.87 Å.", "The remaining notes are on the crystal's structure and ground state.", "At its size, the gap in r²SCAN+rVV10 is typically 20 to 40% too narrow, by our tests, and can be under half the real one."]}, "run_times": {"this_property": ["Our DFT code, r²SCAN single point, 2 runs (10 atoms): 8 s (36 k-points) and 21 s (180 k-points) on 4 vCPUs (AMD EPYC).", "Our DFT code, r²SCAN single point with band energies, 3 runs (10 atoms): from 12 s (80 k-points, bands at 4 k-points) to 25 s (36 k-points, bands at 68 k-points) on 4 vCPUs (AMD EPYC), summing to 50 s.", "Our DFT code, HSE06 single point (10 atoms, 4×4×4 k-mesh): 78 s on 16 vCPUs (AMD EPYC).", "Our DFT code, r²SCAN DFPT Γ-point phonons, permittivity and Born charges with their ground state (10 atoms, 4×4×4 k-mesh, further k-points of its own for the field's response): 65 s on 16 vCPUs (AMD EPYC).", "pydefect, finite-size charge corrections, 16 runs: 2 to 5 s each on 4 vCPUs, summing to 44 s.", "Its runs, timed or not, include those on the perfect crystal, and the semilocal search for the defect's structures."]}}